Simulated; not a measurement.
{"formula": "BaAgScTe3", "space_group": "P2_1/m", "property": "spin–orbit splittings at the band edges", "method": {"name": "r²SCAN with spin–orbit coupling", "program": "dft", "known_error": "In our tests on 11 semiconductors with no atom heavier than tellurium, r²SCAN's split-off energies were typically 5% under the measured ones (in Carrier and Wei, arXiv:cond-mat/0403409), while its gaps are usually too narrow, and its spin splittings have had only one test against measurement (Sakano et al., arXiv:1205.3005)."}, "notes": ["The bands, and so the gap, were made self-consistent with spin–orbit coupling, with no atom moved.", "The crystal has an inversion, which with time reversal keeps every level twofold, so no band's spins are split.", "Coordinates of k are in the reciprocal axes of the conventional cell.", "The remaining notes are on the crystal's structure and ground state.", "r²SCAN+rVV10 puts Cu's and Ag's filled d levels too high, so such a compound's gap is typically 0.6 to 1.1 eV too narrow, and can close.", "With spin–orbit coupling a gap in r²SCAN+rVV10 is usually too narrow, so it needn't be nearer the real one than the gap without."], "caution": "Some of these results are doubtful; see the notes after them.", "structure": {"cell": {"a": 8.789, "b": 4.396, "c": 10.037, "beta": 106.37}, "sites": [["Ag", "2e", 0.0779, 0.25, 0.0875], ["Ba", "2e", 0.2126, 0.25, 0.7603], ["Sc", "2e", 0.6805, 0.25, 0.6571], ["Te", "2e", 0.104, 0.25, 0.3727], ["Te", "2e", 0.549, 0.25, 0.3536], ["Te", "2e", 0.735, 0.25, 0.9583]], "relaxed_in": "r²SCAN+rVV10", "starting_structure": "a calculated one from the Alexandria database"}, "values": {"r²SCAN_gap_without_the_coupling_eV": 0.59, "r²SCAN_gap_with_the_coupling_eV": 0.42, "valence_top_at": "Γ", "conduction_bottom_at": "zone-boundary point k = (0, 0, 0.5)", "valence_spin_splitting_meV": 0, "valence_spin_splitting_coefficient_α_eV_Å": 0, "conduction_spin_splitting_meV": 0, "conduction_spin_splitting_coefficient_α_eV_Å": 0}, "ground_state": {"method": "r²SCAN+rVV10", "program": "dft", "energy_above_hull_meV_per_atom": 0, "magnetic_order": "none"}, "notes_on_the_results": {"notes": ["Without the coupling, the valence edge at Γ has three levels within 541 meV. With it, the second pair of levels there lies 288 meV lower than the first, and the third 806 meV lower. The closest fit to one threefold level has a split-off energy of 516 meV. That doesn't count as a value, since levels so far apart may be unrelated, and fit by chance.", "Without the coupling, the conduction edge isn't a threefold level that lies clear of the other bands, so it gets no split-off energy."]}, "run_times": {"this_property": ["r²SCAN single point, 2 runs (12 atoms): 14 s (30 k-points) and 31 s (120 k-points) on 4 vCPUs (AMD EPYC).", "r²SCAN single point with band energies (12 atoms, 60 k-points, bands at 113 k-points): 22 s on 16 vCPUs (AMD EPYC).", "r²SCAN single point with band energies, 2 runs (12 atoms, 60 k-points): 20 s (bands at 11 k-points) and 22 s (bands at 21 k-points) on 4 vCPUs (AMD EPYC).", "r²SCAN+SOC single point with band energies (12 atoms, 36 k-points, with a search for the band edges over many further k-points): 20 s on 16 vCPUs (AMD EPYC).", "Together these used 17 vCPU-minutes."]}}